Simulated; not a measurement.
{"formula": "NaBr", "space_group": "Fm-3m", "property": "relaxed structure and ground state", "method": {"name": "PBE", "program": "dft", "in_general": "The crystal is relaxed with density functional theory in a plane-wave PAW code, using PBE, a GGA functional, with spin. DFT starts from a learned potential's guess (PET-MAD or PET-OMat) where that lies near the starting structure, and from the starting structure too where the guess goes far. A few collinear magnetic orders are tried wherever a moment survives, and the relaxation keeps the starting symmetry unless such an order lowers it. All this is at 0 K, for perfectly ordered crystals, without zero-point energy, spin–orbit coupling, a Hubbard U or long-range dispersion forces."}, "values": {"volume_Å3_per_atom": 27.45, "density_g_per_cm3": 3.11, "formation_energy_eV_per_atom": -1.583, "band_gap_eV": 4.07, "least_direct_gap_eV": 4.07, "magnetic_order": "none"}, "structure": {"cell": {"a": 6.033}, "sites": [["Na", "4a", 0, 0, 0], ["Br", "4b", 0.5, 0.5, 0.5]], "relaxed_in": "PBE", "starting_structure": "a measured one from the Crystallography Open Database", "before_relaxation": {"space_group": "Fm-3m", "cell": {"a": 5.974}, "sites": [["Na", "4a", 0, 0, 0], ["Br", "4b", 0.5, 0.5, 0.5]]}}, "measured": ["Measured at 305 K: a = 5.974 Å (Deshpande, Acta Crystallographica, 1961; COD 9007464). The relaxed volume is 3.0% larger."], "notes_on_the_results": {"notes": ["Relaxed NaBr: space group Fm-3m, 2 atoms in the primitive cell, 27.45 Å³ per atom, 3.11 g/cm³", "Neighbours: Na has 6 Br at 3.02 Å [NaBr₆ octahedron]. Br has 6 Na at 3.02 Å.", "Formation energy: −1.583 eV per atom, from bcc Na (space group Im-3m) and solid Br₂ (space group Cmce).", "Magnetism: no moments survive from a start with parallel spins.", "Band gap (PBE): 4.07 eV, direct, at Γ."]}, "run_times": {"this_calculation": ["PBE single point, 2 runs (2 atoms): 1 s (9×9×9 k-mesh) and 3 s (6×6×6 k-mesh, spin-polarised) on 4 vCPUs (Intel Xeon).", "PBE relaxation (2 atoms, 6×6×6 k-mesh, 4 steps): 1 s on 4 vCPUs (Intel Xeon).", "PBE single point with band energies, 2 runs (2 atoms, 6×6×6 k-mesh): 1 s (bands at 2 k-points) and 2 s (bands at 45 k-points) on 4 vCPUs (Intel Xeon).", "Together these used 32 vCPU-seconds."]}}